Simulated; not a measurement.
{"formula": "Rb(H2SeO3)(HSeO3)", "space_group": "P2_12_12_1", "property": "refractive index and optical absorption", "method": {"name": "r²SCAN by independent particles, moved to HSE06's gap, without excitons, local fields, phonons or spin–orbit coupling", "program": "dft", "known_error": "In our tests on 54 crystals with direct gaps over 1.2 eV, it missed the refractive index measured below the gap by 3% on average, while Abbe numbers were about a quarter too high, and absorption near the edge was often only half the measured."}, "notes": ["Coordinates of k are in the reciprocal axes of the conventional cell.", "The remaining notes are on the crystal's structure and ground state.", "The gap in r²SCAN is typically 20 to 30% too narrow, by our tests."], "caution": "The crystal's structure or ground state is in some doubt; see the notes after the results.", "structure": {"cell": {"a": 5.941, "b": 6.268, "c": 17.84}, "sites": [["Rb", "4a", 0.016, 0.0224, 0.3341], ["H", "4a", 0.0269, 0.2485, 0.7174], ["H", "4a", 0.1502, 0.0416, 0.1375], ["H", "4a", 0.2275, 0.7041, 0.5158], ["Se", "4a", 0.0215, 0.9171, 0.9945], ["Se", "4a", 0.0378, 0.4476, 0.8557], ["O", "4a", 0.0276, 0.4461, 0.4129], ["O", "4a", 0.055, 0.72, 0.8311], ["O", "4a", 0.1742, 0.3234, 0.7879], ["O", "4a", 0.2053, 0.5654, 0.5444], ["O", "4a", 0.2389, 0.9025, 0.6773], ["O", "4a", 0.2437, 0.0721, 0.9769]], "relaxed_in": "r²SCAN", "starting_structure": "a measured one from the Crystallography Open Database"}, "values": {"refractive_index_at_long_wavelengths": 1.69, "electronic_permittivity": 2.86, "refractive_index_at_589_nm": 1.72, "refractive_index_at_589_nm_by_polarisation": {"along a": 1.76, "along b": 1.69, "along c": 1.7}, "birefringence_at_long_wavelengths": 0.062, "birefringence_at_589_nm": 0.067, "abbe_number": 42, "onset_of_direct_absorption_at_1_per_μm_eV": 5.71, "onset_above_band_gap_eV": 0.08, "onset_of_direct_absorption_at_10_per_μm_eV": 5.75, "direct_absorption_at_589_nm_per_μm": 0, "efficiency_of_an_ideal_solar_cell_0.5_μm_thick_by_direct_absorption_percent": 0.0}, "ground_state": {"method": "r²SCAN", "program": "dft", "energy_above_hull_meV_per_atom": 0, "magnetic_order": "none"}, "notes_on_the_results": {"notes": ["Every transition is moved up by 1.03 eV, which makes the least direct gap 5.71 eV, as in HSE06. The band gap in HSE06 is 5.63 eV, and without phonons nothing is absorbed between the two.", "The transition across r²SCAN's least direct gap, at a point near k = (0, 0.44, 0), is weak: its Kane energy 2|p|²/m is 0.12 eV, as a mean over polarisations (0.05 along a, 0.05 along b and 0.26 along c). Several states lie at each end, and the Kane energy is summed over those at one end. The first transition at that point whose mean Kane energy is 1 eV or more lies 0.82 eV higher. But absorption is strong just above that gap, so the transition across the least direct gap doesn't describe the edge.", "Up to 13 eV, the mean ε₂, smoothed by 0.1 eV, has 5 peaks, of which the lowest in energy and the most prominent are 2.8 at 7.1 eV, 2.7 at 7.9 eV, 2.6 at 8.8 eV and 2.3 at 12.0 eV.", "The onsets share the error of HSE06's gap. In our tests on crystals other than halides to which it gave 4 to 6 eV, HSE06 missed 14 measured band gaps by 0.4 eV on average, nearly always too narrow, and 28 edges of absorption by as much, either way.", "The remaining notes are on the crystal's structure and ground state.", "Learned potentials relaxed some other structures of this formula and put them higher, and DFT didn't calculate them, so one may still be lower."]}, "run_times": {"this_property": ["HSE06 single point with band energies (48 atoms, 12 k-points, bands at 7 k-points): 63 s on 32 vCPUs (AMD EPYC).", "r²SCAN single point with independent-particle optics, 2 runs (48 atoms, 32 k-points): 68 s (1 k-point for the optics, 90 empty bands) and 8.3 min (142 empty bands, k·p interpolation between the k-points) on 16 vCPUs.", "Together these used 3.1 vCPU-hours."]}}